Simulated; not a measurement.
{"formula": "Na4OsN3", "space_group": "Cc", "property": "refractive index and optical absorption", "method": {"name": "r²SCAN by independent particles, moved to HSE06's gap, without excitons, local fields, phonons or spin–orbit coupling", "program": "dft", "known_error": "We have no test on magnets, and in our tests on 54 other crystals with direct gaps over 1.2 eV, it missed the refractive index measured below the gap by 3% on average."}, "notes": ["Spin–orbit coupling, which is left out, may change the gap and this spectrum.", "The onsets share the error of HSE06's gap. We have no test on such magnets, and in our tests on 44 magnetic insulators of 3d metals HSE06 missed the measured gap by 0.7 eV on average.", "Coordinates of k are in the reciprocal axes of the conventional cell.", "The remaining notes are on the crystal's structure and ground state.", "r²SCAN can choose the wrong magnetic order, or give one to a crystal that really has none."], "caution": "Some of these results are doubtful; see the notes after them.", "values": {"refractive_index_at_long_wavelengths": 2.09, "electronic_permittivity": 4.36, "refractive_index_at_589_nm": 2.03, "refractive_index_at_589_nm_by_polarisation": {"along b": 1.85, "at 9° from c": 2.0, "nearly perpendicular to the bc plane": 2.22}, "birefringence_at_long_wavelengths": 0.265, "birefringence_at_589_nm": 0.372, "abbe_number": null, "onset_of_direct_absorption_at_1_per_μm_eV": 1.79, "onset_above_band_gap_eV": 0.05, "onset_of_direct_absorption_at_10_per_μm_eV": 1.81, "direct_absorption_at_589_nm_per_μm": 2.1, "efficiency_of_an_ideal_solar_cell_0.5_μm_thick_by_direct_absorption_percent": 20.0}, "structure": {"cell": {"a": 10.872, "b": 5.966, "c": 8.691, "beta": 114.33}, "sites": [["Na", "4a", 0, 0.1541, 0], ["Na", "4a", 0.0754, 0.3072, 0.6764], ["Na", "4a", 0.1909, 0.1659, 0.4051], ["Na", "4a", 0.2767, 0.3282, 0.0672], ["Os", "4a", 0.4051, 0.156, 0.7871], ["N", "4a", 0.0606, 0.5003, 0.9151], ["N", "4a", 0.2472, 0.0143, 0.6935], ["N", "4a", 0.446, 0.4316, 0.7409]], "relaxed_in": "r²SCAN", "starting_structure": "a guess, made by putting other elements into another crystal's structure, and relaxing or resizing it with learned potentials"}, "ground_state": {"method": "r²SCAN", "program": "dft", "energy_above_hull_meV_per_atom": 12, "magnetic_order": "antiferromagnetic"}, "notes_on_the_results": {"notes": ["Every transition is moved up by 1.02 eV, which makes the least direct gap 1.79 eV, as in HSE06. The band gap in HSE06 is 1.75 eV, and without phonons nothing is absorbed between the two.", "The transition across r²SCAN's least direct gap, at a point near k = (0, 0.35, 0.5), is weak: its Kane energy 2|p|²/m is 0.03 eV, as a mean over polarisations. No transition at that point up to 3.0 eV higher has a mean Kane energy of 1 eV. But absorption is strong just above that gap, so the transition across the least direct gap doesn't describe the edge.", "The polarisations' onsets lie close together: their spread, from where one reaches 1 per μm to where all do, is 0.04 eV.", "Up to 9 eV, the mean ε₂, smoothed by 0.1 eV, has a peak of 8.2 at 6.4 eV.", "Light of 589 nm lies above the direct gap, so the index there is the real part of a complex one, which we haven't tested and which can change fast with the wavelength. The mean index rises by 0.2603 from 656 to 486 nm, for an Abbe number of 3.9, which doesn't count, since the crystal absorbs at or near those wavelengths.", "Sunlight (AM1.5G) offers 21.2 mA/cm² above the band gap of 1.75 eV, of which a film 500 nm thick on a mirror, with no reflection at its front, absorbs 15.1. With only the radiative loss of a perfect absorber with that gap, a film's efficiency would be 20.0%. That is as uncertain as the absorption near the edge.", "The shift exceeds the gap that it corrects, so the strength of the absorption near the edge is uncertain. Where that absorption is strong, the index is uncertain too, even at long wavelengths. In a magnet one shift for all transitions is crude, and those within an ion's own shell, which colour many such crystals, are missing. If p, d or f levels of Os form a band edge, spin–orbit coupling mixes them, which can brighten a weak or forbidden transition, though not one that parity forbids.", "The remaining notes are on the crystal's structure and ground state.", "Where a spin is spread over several atoms, as here, the gap in r²SCAN was typically about half of HSE06's in our tests."]}, "run_times": {"this_property": ["HSE06 single point with band energies (16 atoms, 30 k-points, bands at 6 k-points, spin-polarised): 72 s on 16 vCPUs (Intel Xeon).", "r²SCAN single point with independent-particle optics (16 atoms, 189 k-points, 130 bands, k·p interpolation between the k-points, spin-polarised): 3.4 min on 16 vCPUs (Intel Xeon).", "r²SCAN single point with independent-particle optics (16 atoms, 189 k-points, 1 k-point for the optics, 32 empty bands, spin-polarised): 2.4 min on 16 vCPUs (Intel Xeon).", "Together these used 1.9 vCPU-hours."]}}